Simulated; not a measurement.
{"formula": "Cu2In2Se3S", "space_group": "C2", "property": "point defect", "of": {"defect": "Cu on In's site"}, "method": {"name": "HSE06 supercell at one k-point, with the atoms held where r²SCAN left them after a search in PBEsol, and corrected for its size", "program": "VASP 6.6.1, with our DFT code for the band gap and the permittivities, and pydefect 0.10.1 for the correction", "known_error": "This sort of defect wasn't checked systematically, but donors' levels deeper than 0.1 eV were 0.3 eV from measured ones on average, and anion vacancies' 0.5 eV."}, "notes": ["Charges from +2 to −4 were calculated, in a supercell of 48 atoms whose images lie 10.7 Å apart. There, at one mean-value k-point, away from Γ, VASP relaxed 23 defect structures with PBEsol, and then, with r²SCAN, the best at each charge that the defect held. A relaxation stops, often at its first step in the second functional, once it is predicted to gain under 4 meV more in the first or 8 meV in the second, and that gain is counted. One that runs out of steps may have up to 50 meV left. The size correction (after Kumagai and Oba) uses a static permittivity of 12.3 to 13.2 by axis, from our DFT code's perturbation theory with r²SCAN. That functional gives this crystal a direct gap of only 0.15 eV, so the permittivity is a rough one, from a coarse k-mesh that avoids the points of high symmetry.", "VASP then ran HSE06 on four of the defect's structures and on the perfect cell, with the atoms held. Those are the states that were stable in r²SCAN or might become so, with any other spin that lay lowest in PBEsol but that neither of the two could hold, and the hybrid hasn't tested any other charge. The valence-band top is the perfect cell's highest level, moved by r²SCAN's step from its k-point to the true top, and the gap of 0.9 eV is HSE06's by our DFT code.", "Each charge's spin was chosen at a k-point that splits degenerate levels, and in PBEsol unless another came close there, so a higher one may be the true one. Only the nearest neighbours are listed, so longer bonds may be left out.", "The remaining notes are on the crystal's structure and ground state.", "r²SCAN puts Cu's and Ag's filled d levels too high, so such a compound's gap is typically 0.6 to 1.1 eV too narrow, and can close."], "caution": "Some of these results are doubtful; see the notes after them.", "values": {"host_band_gap_eV": 0.88, "stable_charges": [0, -1, -2], "transition_levels": [{"charges": "0/-1", "above_valence_band_eV": null, "below_conduction_band_eV": null}, {"charges": "-1/-2", "above_valence_band_eV": 0.71, "below_conduction_band_eV": 0.17}]}, "structure": {"cell": {"a": 12.878, "b": 5.727, "c": 5.736, "beta": 116.42}, "sites": [["Cu", "4c", 0.118, 0, 0.8516], ["In", "4c", 0.1237, 0.4808, 0.3776], ["Se", "2a", 0, 0.7674, 0], ["Se", "4c", 0.2502, 0.2362, 0.2175], ["S", "2b", 0, 0.215, 0.5]], "relaxed_in": "r²SCAN", "starting_structure": "a calculated one, made by putting other elements into a structure from the Materials Project or the Crystallography Open Database and relaxing it with the learned potential PET-OMat"}, "ground_state": {"method": "r²SCAN", "program": "our DFT code", "energy_above_hull_meV_per_atom": 2, "magnetic_order": "none"}, "notes_on_the_results": {"notes": ["A carrier is widely spread in the hybrid. In so small a cell its exchange with itself and the size correction then make its level too deep, so that isn't settled. In our tests such acceptors came out 0.15 to 0.35 eV deeper than measured.", "As the Fermi level rises through the gap, the defect's charge goes from 0 to −1, then −2. (0/−1) isn't settled, and came out 0.26 eV above the valence-band top and 0.62 eV below the conduction-band bottom. (−1/−2) lies 0.71 eV above the valence-band top and 0.17 eV below the conduction-band bottom. No positive state was found to be stable in the gap (though the crossing (+1/0) lies only 0.06 eV inside the valence band).", "Counting from the valence-band top, the study from r²SCAN's energies, in the same gap, has (0/−2) at 0.61 eV. Not all of that study's levels are settled.", "At a charge of −2, it has 1 S at 2.28 Å and 3 Se at 2.44 Å, where In had 1 S at 2.52 Å and 3 Se at 2.61 Å. At a charge of −1, with one unpaired electron and 33% of the atoms' spin on one Cu and one Se, it has 1 S at 2.29 Å and 3 Se at 2.44 Å, where In had 1 S at 2.52 Å and 3 Se at 2.61 Å. At a charge of 0, with two unpaired electrons, it has 1 S at 2.30 Å and 3 Se at 2.43 Å, where In had 1 S at 2.52 Å and 3 Se at 2.61 Å.", "At a charge of 0 a carrier has a wide orbital, which in so small a cell gains up to 0.12 eV too much by exchange with itself, so it may be bound that much less.", "Where Cu has a partly filled d or f shell, its levels are less sure, since its structures and spins come from semilocal functionals, and a hybrid too can misplace such a shell. That near the conduction-band bottom, and at so high a charge, (−1/−2) may not lie in the gap at all, given the error of the correction for the cell's size."]}, "run_times": {"this_property": ["Our DFT code, r²SCAN single point (8 atoms, 48 k-points): 13 s on 4 vCPUs (AMD EPYC).", "Our DFT code, HSE06 single point, 2 runs (8 atoms, 75 k-points): 71 s to 1.7 min each on 16 vCPUs (AMD EPYC).", "Our DFT code, HSE06 single point with band energies (8 atoms, 75 k-points, bands at 5 k-points): 98 s on 16 vCPUs (AMD EPYC).", "Our DFT code, r²SCAN single point with band energies (8 atoms, 5×5×5 k-mesh, bands at 4 k-points): 17 s on 4 vCPUs (AMD EPYC).", "Our DFT code, r²SCAN DFPT permittivity and Born charges with their ground state (8 atoms, 50 k-points): 2.9 min on 16 vCPUs (AMD EPYC).", "Our DFT code, r²SCAN DFPT Γ-point phonons with their ground state (8 atoms, 50 k-points): 15 min on 16 vCPUs (AMD EPYC).", "pydefect, finite-size charge corrections, 27 runs: 2 to 4 s each on 4 vCPUs, summing to 59 s.", "Its runs, timed or not, include those on the perfect crystal, and the semilocal search for the defect's structures."]}}